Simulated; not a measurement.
{"series": "on α-cristobalite SiO₂(101) with 4.9 single silanols per nm²: first ZrI₄ binds at O–H and loses I as HI; and in this step HY replaces the grafted group's I with Y, releasing HI", "what_changes": "the molecule HY", "about": "These values are gathered from the members' own records, and the series may have further members that aren't given here. A pair of members is compared in the methods that have both. The methods disagree on it if two put it in opposite orders, each by more than any stated margin, and it's otherwise too close to tell if one is within that margin. Signs are counted likewise. A percentage is null where the mean size is within the margin. Agreement between methods doesn't show that they're right.", "quantities": [{"quantity": "the barrier from the lowest earlier minimum on the surface to the saddle, in eV", "methods_and_checks": ["Plane-wave PAW DFT on slabs in VASP 6.6.1, with no zero-point terms. A learned potential proposed the structures, r²SCAN+rVV10 converged them, and any other method is a single point on those. This sort of step missed our check against measurements. Against 4 measured apparent activation energies, of silanes with silica's OH and of water with Al–CH₃, with zero-point terms added, r²SCAN+rVV10 was off by 0.27 eV on average (31% of their mean size), and too low in 2. On the same structures the error was 0.26 eV (30%) in HSE06-D3(BJ), 0.28 eV (33%) in rev-vdW-DF2, 0.48 eV (56%) in RPBE. Of 5 differences over 0.3 eV between those cases, r²SCAN+rVV10 had the right sign in 3, and was off by 0.45 eV (55%) on average. One reference was measured in supercritical CO₂, and one is our slope through two measured rates. No barrier of a metal precursor, or on a nitride, was checked. As a rough test of energies, one molecule's ligand exchanges in r²SCAN+rVV10 released this share of a whole cycle's measured heat, which includes the film's condensation: 72% for Al₂O₃. These checks, and any counts of repeated searches, are from calculations in our DFT code, another code. On our DFT code's structures for 81 cases, VASP's barriers and energies differed from that code's by a mean 0.016 eV in r²SCAN+rVV10 (1.4% of their mean size), by 0.009 eV or less in HSE06-D3(BJ) and RPBE (under 1%), and by 0.031 eV in rev-vdW-DF2 (3%). In the 38 quickest of 64 cases that were repeated whole, r²SCAN+rVV10's values differed by a median 0.013 eV (1%). But three of those searches ended with another path or site, and had values up to fourfold, or 1.5 eV, apart. RPBE has no dispersion term, so can put a state that dispersion binds, as it does a large adsorbed molecule, far too high. The methods' agreement is therefore also counted without it."], "members": [{"member": "H₂O", "note": "Its own record lists a doubt. Its saddle is very loose, or another motion's.", "r²SCAN+rVV10": 0.96, "HSE06-D3(BJ)": 1.04, "rev-vdW-DF2": 0.88, "RPBE": 1.37}, {"member": "NH₃", "r²SCAN+rVV10": 1.84, "HSE06-D3(BJ)": 1.88, "rev-vdW-DF2": 1.73, "RPBE": 1.79}], "agreement": {"margin": 0.03, "all methods but RPBE": {"on_each_member's_sign": {"agree": 2, "disagree": 0}, "on_each_pair's_order": {"agree": 1, "disagree": 0}}, "all methods": {"on_each_member's_sign": {"agree": 2, "disagree": 0}, "on_each_pair's_order": {"agree": 1, "disagree": 0}}, "HSE06-D3(BJ) against r²SCAN+rVV10": {"on_each_member's_sign": {"agree": 2, "disagree": 0}, "on_each_pair's_order": {"agree": 1, "disagree": 0}, "mean_difference": 0.06, "mean_absolute_difference_as_percent_of_the_mean_size": 4.3, "mean_absolute_difference_in_changes_between_members_as_percent_of_their_mean_size": 4.5}, "rev-vdW-DF2 against r²SCAN+rVV10": {"on_each_member's_sign": {"agree": 2, "disagree": 0}, "on_each_pair's_order": {"agree": 1, "disagree": 0}, "mean_difference": -0.095, "mean_absolute_difference_as_percent_of_the_mean_size": 6.8, "mean_absolute_difference_in_changes_between_members_as_percent_of_their_mean_size": 3.4}, "RPBE against r²SCAN+rVV10": {"on_each_member's_sign": {"agree": 2, "disagree": 0}, "on_each_pair's_order": {"agree": 1, "disagree": 0}, "mean_difference": 0.18, "mean_absolute_difference_as_percent_of_the_mean_size": 16.4, "mean_absolute_difference_in_changes_between_members_as_percent_of_their_mean_size": 52.3}}}, {"quantity": "the largest rise on the whole way from the reactants to the products, any desorption included, in eV", "methods_and_checks": ["Plane-wave PAW DFT on slabs in VASP 6.6.1, with no zero-point terms. A learned potential proposed the structures, r²SCAN+rVV10 converged them, and any other method is a single point on those. This sort of step missed our check against measurements. Against 4 measured apparent activation energies, of silanes with silica's OH and of water with Al–CH₃, with zero-point terms added, r²SCAN+rVV10 was off by 0.27 eV on average (31% of their mean size), and too low in 2. On the same structures the error was 0.26 eV (30%) in HSE06-D3(BJ), 0.28 eV (33%) in rev-vdW-DF2, 0.48 eV (56%) in RPBE. Of 5 differences over 0.3 eV between those cases, r²SCAN+rVV10 had the right sign in 3, and was off by 0.45 eV (55%) on average. One reference was measured in supercritical CO₂, and one is our slope through two measured rates. No barrier of a metal precursor, or on a nitride, was checked. As a rough test of energies, one molecule's ligand exchanges in r²SCAN+rVV10 released this share of a whole cycle's measured heat, which includes the film's condensation: 72% for Al₂O₃. These checks, and any counts of repeated searches, are from calculations in our DFT code, another code. On our DFT code's structures for 81 cases, VASP's barriers and energies differed from that code's by a mean 0.016 eV in r²SCAN+rVV10 (1.4% of their mean size), by 0.009 eV or less in HSE06-D3(BJ) and RPBE (under 1%), and by 0.031 eV in rev-vdW-DF2 (3%). In the 38 quickest of 64 cases that were repeated whole, r²SCAN+rVV10's values differed by a median 0.013 eV (1%). But three of those searches ended with another path or site, and had values up to fourfold, or 1.5 eV, apart. RPBE has no dispersion term, so can put a state that dispersion binds, as it does a large adsorbed molecule, far too high. The methods' agreement is therefore also counted without it."], "members": [{"member": "H₂O", "note": "Its own record lists a doubt.", "r²SCAN+rVV10": 1.22, "HSE06-D3(BJ)": 1.42, "rev-vdW-DF2": 1.15, "RPBE": 1.37}, {"member": "NH₃", "r²SCAN+rVV10": 2.12, "HSE06-D3(BJ)": 2.16, "rev-vdW-DF2": 2.0, "RPBE": 1.79}], "agreement": {"margin": 0.03, "all methods but RPBE": {"on_each_member's_sign": {"agree": 2, "disagree": 0}, "on_each_pair's_order": {"agree": 1, "disagree": 0}}, "all methods": {"on_each_member's_sign": {"agree": 2, "disagree": 0}, "on_each_pair's_order": {"agree": 1, "disagree": 0}}, "HSE06-D3(BJ) against r²SCAN+rVV10": {"on_each_member's_sign": {"agree": 2, "disagree": 0}, "on_each_pair's_order": {"agree": 1, "disagree": 0}, "mean_difference": 0.12, "mean_absolute_difference_as_percent_of_the_mean_size": 7.2, "mean_absolute_difference_in_changes_between_members_as_percent_of_their_mean_size": 17.8}, "rev-vdW-DF2 against r²SCAN+rVV10": {"on_each_member's_sign": {"agree": 2, "disagree": 0}, "on_each_pair's_order": {"agree": 1, "disagree": 0}, "mean_difference": -0.095, "mean_absolute_difference_as_percent_of_the_mean_size": 5.7, "mean_absolute_difference_in_changes_between_members_as_percent_of_their_mean_size": 5.6}, "RPBE against r²SCAN+rVV10": {"on_each_member's_sign": {"agree": 2, "disagree": 0}, "on_each_pair's_order": {"agree": 1, "disagree": 0}, "mean_difference": -0.09, "mean_absolute_difference_as_percent_of_the_mean_size": 14.4, "mean_absolute_difference_in_changes_between_members_as_percent_of_their_mean_size": 53.3}}}, {"quantity": "the saddle's energy from the gas, in eV", "methods_and_checks": ["Plane-wave PAW DFT on slabs in VASP 6.6.1, with no zero-point terms. A learned potential proposed the structures, r²SCAN+rVV10 converged them, and any other method is a single point on those. This sort of step missed our check against measurements. Against 4 measured apparent activation energies, of silanes with silica's OH and of water with Al–CH₃, with zero-point terms added, r²SCAN+rVV10 was off by 0.27 eV on average (31% of their mean size), and too low in 2. On the same structures the error was 0.26 eV (30%) in HSE06-D3(BJ), 0.28 eV (33%) in rev-vdW-DF2, 0.48 eV (56%) in RPBE. Of 5 differences over 0.3 eV between those cases, r²SCAN+rVV10 had the right sign in 3, and was off by 0.45 eV (55%) on average. One reference was measured in supercritical CO₂, and one is our slope through two measured rates. No barrier of a metal precursor, or on a nitride, was checked. As a rough test of energies, one molecule's ligand exchanges in r²SCAN+rVV10 released this share of a whole cycle's measured heat, which includes the film's condensation: 72% for Al₂O₃. These checks, and any counts of repeated searches, are from calculations in our DFT code, another code. On our DFT code's structures for 81 cases, VASP's barriers and energies differed from that code's by a mean 0.016 eV in r²SCAN+rVV10 (1.4% of their mean size), by 0.009 eV or less in HSE06-D3(BJ) and RPBE (under 1%), and by 0.031 eV in rev-vdW-DF2 (3%). In the 38 quickest of 64 cases that were repeated whole, r²SCAN+rVV10's values differed by a median 0.013 eV (1%). But three of those searches ended with another path or site, and had values up to fourfold, or 1.5 eV, apart. RPBE has no dispersion term, so can put a state that dispersion binds, as it does a large adsorbed molecule, far too high. The methods' agreement is therefore also counted without it."], "members": [{"member": "H₂O", "note": "Its own record lists a doubt. Its saddle is very loose, or another motion's.", "r²SCAN+rVV10": -0.13, "HSE06-D3(BJ)": -0.06, "rev-vdW-DF2": -0.1, "RPBE": 0.64}, {"member": "NH₃", "r²SCAN+rVV10": 0.65, "HSE06-D3(BJ)": 0.74, "rev-vdW-DF2": 0.62, "RPBE": 1.1}], "agreement": {"margin": 0.03, "all methods but RPBE": {"on_each_member's_sign": {"agree": 2, "disagree": 0}, "on_each_pair's_order": {"agree": 1, "disagree": 0}}, "all methods": {"on_each_member's_sign": {"agree": 1, "disagree": 1}, "on_each_pair's_order": {"agree": 1, "disagree": 0}}, "HSE06-D3(BJ) against r²SCAN+rVV10": {"on_each_member's_sign": {"agree": 2, "disagree": 0}, "on_each_pair's_order": {"agree": 1, "disagree": 0}, "mean_difference": 0.08, "mean_absolute_difference_as_percent_of_the_mean_size": 20.5, "mean_absolute_difference_in_changes_between_members_as_percent_of_their_mean_size": 2.6}, "rev-vdW-DF2 against r²SCAN+rVV10": {"on_each_member's_sign": {"agree": 2, "disagree": 0}, "on_each_pair's_order": {"agree": 1, "disagree": 0}, "mean_difference": 0.0, "mean_absolute_difference_as_percent_of_the_mean_size": 7.7, "mean_absolute_difference_in_changes_between_members_as_percent_of_their_mean_size": 7.7}, "RPBE against r²SCAN+rVV10": {"on_each_member's_sign": {"agree": 1, "disagree": 1}, "on_each_pair's_order": {"agree": 1, "disagree": 0}, "mean_difference": 0.61, "mean_absolute_difference_as_percent_of_the_mean_size": 156.4, "mean_absolute_difference_in_changes_between_members_as_percent_of_their_mean_size": 41.0}}}, {"quantity": "the adsorption energy, in eV", "methods_and_checks": ["Plane-wave PAW DFT on slabs in VASP 6.6.1, with no zero-point terms. A learned potential proposed the structures, r²SCAN+rVV10 converged them, and any other method is a single point on those. This sort of step missed our check against measurements. Against 4 measured apparent activation energies, of silanes with silica's OH and of water with Al–CH₃, with zero-point terms added, r²SCAN+rVV10 was off by 0.27 eV on average (31% of their mean size), and too low in 2. On the same structures the error was 0.26 eV (30%) in HSE06-D3(BJ), 0.28 eV (33%) in rev-vdW-DF2, 0.48 eV (56%) in RPBE. Of 5 differences over 0.3 eV between those cases, r²SCAN+rVV10 had the right sign in 3, and was off by 0.45 eV (55%) on average. One reference was measured in supercritical CO₂, and one is our slope through two measured rates. No barrier of a metal precursor, or on a nitride, was checked. As a rough test of energies, one molecule's ligand exchanges in r²SCAN+rVV10 released this share of a whole cycle's measured heat, which includes the film's condensation: 72% for Al₂O₃. These checks, and any counts of repeated searches, are from calculations in our DFT code, another code. On our DFT code's structures for 81 cases, VASP's barriers and energies differed from that code's by a mean 0.016 eV in r²SCAN+rVV10 (1.4% of their mean size), by 0.009 eV or less in HSE06-D3(BJ) and RPBE (under 1%), and by 0.031 eV in rev-vdW-DF2 (3%). In the 38 quickest of 64 cases that were repeated whole, r²SCAN+rVV10's values differed by a median 0.013 eV (1%). But three of those searches ended with another path or site, and had values up to fourfold, or 1.5 eV, apart. RPBE has no dispersion term, so can put a state that dispersion binds, as it does a large adsorbed molecule, far too high. The methods' agreement is therefore also counted without it."], "members": [{"member": "H₂O", "note": "Its own record lists a doubt. In its adsorbed state a bond of the surface's own has already changed.", "r²SCAN+rVV10": -1.09, "HSE06-D3(BJ)": -1.1, "rev-vdW-DF2": -0.98, "RPBE": -0.72}, {"member": "NH₃", "r²SCAN+rVV10": -1.18, "HSE06-D3(BJ)": -1.14, "rev-vdW-DF2": -1.1, "RPBE": -0.69}], "agreement": {"margin": 0.03, "all methods but RPBE": {"on_each_member's_sign": {"agree": 2, "disagree": 0}, "on_each_pair's_order": {"agree": 1, "disagree": 0}}, "all methods": {"on_each_member's_sign": {"agree": 2, "disagree": 0}, "on_each_pair's_order": {"agree": 0, "disagree": 0, "too_close_to_tell": 1}}, "HSE06-D3(BJ) against r²SCAN+rVV10": {"on_each_member's_sign": {"agree": 2, "disagree": 0}, "on_each_pair's_order": {"agree": 1, "disagree": 0}, "mean_difference": 0.015, "mean_absolute_difference_as_percent_of_the_mean_size": 2.2, "mean_absolute_difference_in_changes_between_members_as_percent_of_their_mean_size": 55.6}, "rev-vdW-DF2 against r²SCAN+rVV10": {"on_each_member's_sign": {"agree": 2, "disagree": 0}, "on_each_pair's_order": {"agree": 1, "disagree": 0}, "mean_difference": 0.095, "mean_absolute_difference_as_percent_of_the_mean_size": 8.4, "mean_absolute_difference_in_changes_between_members_as_percent_of_their_mean_size": 33.3}, "RPBE against r²SCAN+rVV10": {"on_each_member's_sign": {"agree": 2, "disagree": 0}, "on_each_pair's_order": {"agree": 0, "disagree": 0, "too_close_to_tell": 1}, "mean_difference": 0.43, "mean_absolute_difference_as_percent_of_the_mean_size": 37.9, "mean_absolute_difference_in_changes_between_members_as_percent_of_their_mean_size": 133.3}}}, {"quantity": "the reaction energy, in eV", "methods_and_checks": ["Plane-wave PAW DFT on slabs in VASP 6.6.1, with no zero-point terms. A learned potential proposed the structures, r²SCAN+rVV10 converged them, and any other method is a single point on those. This sort of step missed our check against measurements. Against 4 measured apparent activation energies, of silanes with silica's OH and of water with Al–CH₃, with zero-point terms added, r²SCAN+rVV10 was off by 0.27 eV on average (31% of their mean size), and too low in 2. On the same structures the error was 0.26 eV (30%) in HSE06-D3(BJ), 0.28 eV (33%) in rev-vdW-DF2, 0.48 eV (56%) in RPBE. Of 5 differences over 0.3 eV between those cases, r²SCAN+rVV10 had the right sign in 3, and was off by 0.45 eV (55%) on average. One reference was measured in supercritical CO₂, and one is our slope through two measured rates. No barrier of a metal precursor, or on a nitride, was checked. As a rough test of energies, one molecule's ligand exchanges in r²SCAN+rVV10 released this share of a whole cycle's measured heat, which includes the film's condensation: 72% for Al₂O₃. These checks, and any counts of repeated searches, are from calculations in our DFT code, another code. On our DFT code's structures for 81 cases, VASP's barriers and energies differed from that code's by a mean 0.016 eV in r²SCAN+rVV10 (1.4% of their mean size), by 0.009 eV or less in HSE06-D3(BJ) and RPBE (under 1%), and by 0.031 eV in rev-vdW-DF2 (3%). In the 38 quickest of 64 cases that were repeated whole, r²SCAN+rVV10's values differed by a median 0.013 eV (1%). But three of those searches ended with another path or site, and had values up to fourfold, or 1.5 eV, apart. RPBE has no dispersion term, so can put a state that dispersion binds, as it does a large adsorbed molecule, far too high. The methods' agreement is therefore also counted without it."], "members": [{"member": "H₂O", "note": "Its own record lists a doubt.", "r²SCAN+rVV10": 0.13, "HSE06-D3(BJ)": 0.32, "rev-vdW-DF2": 0.17, "RPBE": 0.28}, {"member": "NH₃", "r²SCAN+rVV10": 0.73, "HSE06-D3(BJ)": 0.85, "rev-vdW-DF2": 0.71, "RPBE": 0.57}], "agreement": {"margin": 0.03, "all methods but RPBE": {"on_each_member's_sign": {"agree": 2, "disagree": 0}, "on_each_pair's_order": {"agree": 1, "disagree": 0}}, "all methods": {"on_each_member's_sign": {"agree": 2, "disagree": 0}, "on_each_pair's_order": {"agree": 1, "disagree": 0}}, "HSE06-D3(BJ) against r²SCAN+rVV10": {"on_each_member's_sign": {"agree": 2, "disagree": 0}, "on_each_pair's_order": {"agree": 1, "disagree": 0}, "mean_difference": 0.155, "mean_absolute_difference_as_percent_of_the_mean_size": 36.0, "mean_absolute_difference_in_changes_between_members_as_percent_of_their_mean_size": 11.7}, "rev-vdW-DF2 against r²SCAN+rVV10": {"on_each_member's_sign": {"agree": 2, "disagree": 0}, "on_each_pair's_order": {"agree": 1, "disagree": 0}, "mean_difference": 0.01, "mean_absolute_difference_as_percent_of_the_mean_size": 7.0, "mean_absolute_difference_in_changes_between_members_as_percent_of_their_mean_size": 10.0}, "RPBE against r²SCAN+rVV10": {"on_each_member's_sign": {"agree": 2, "disagree": 0}, "on_each_pair's_order": {"agree": 1, "disagree": 0}, "mean_difference": -0.005, "mean_absolute_difference_as_percent_of_the_mean_size": 36.0, "mean_absolute_difference_in_changes_between_members_as_percent_of_their_mean_size": 51.7}}}]}